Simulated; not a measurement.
{"material": "amorphous La₀.₇Al₀.₃O₁.₅ on Ge", "family": "amorphous insulators on silicon, germanium and other cubic channels", "design": {"channel": "Ge", "host": "La", "guest": "Al", "share": 0.3, "nitrogen": 0}, "what": "band alignment of amorphous La₀.₇Al₀.₃O₁.₅ and Ge(001), as the mean of 10 stacks", "method": "A stack is periodic, with two abrupt interfaces on Ge(001), and has no native oxide, interlayer, hydrogen or fixed charge. The insulator has just enough extra anions to take the electrons of the faces' cut bonds. The insulator was melted and quenched between the faces by the learned potential PET-MAD, with every mass set to 25 u, under restraints that keep the channel whole, its back bonds free of anions, the anions apart and the film unpolarised. Then r²SCAN relaxed it for up to about eight steps at one k-point, with the channel's inner planes held, and lined up the two sides by the potentials at their atoms. The insulator's edges are medians over 6 cells of the glass alone, which PET-MAD quenched and r²SCAN relaxed. They are from PBE0 with 1/ε∞ of exact exchange, in one snapshot of PET-MAD's zero-point and 300 K vibrations. The channel's edges are HSE06's at r²SCAN's lattice, with the valence edge raised as spin–orbit coupling raises r²SCAN's. The code is our DFT code, but for the channel's lattice and spin–orbit shift and the glass's ε∞, which are VASP's. The optical permittivity is from r²SCAN in VASP.", "check_against_measurements": {"summary": "This method failed its check, against internal photoemission from one group on 12 channels and photoemission from seven groups on silicon. Between channels, a change in the insulator's conduction edge over the channel's valence edge was 0.68 eV off (root mean square), where 0.5 was allowed and predicting no change gives 0.70. A change of insulator was 0.69 eV off for electrons, against 0.64, and 0.87 for holes, against 0.92. Without silica, both were about twice as far off as predicting no change. Against internal photoemission, the conduction edges of insulators other than silica lay 0.5 eV too low on silicon, on average, and 0.5 eV too high on germanium. Barriers for holes were 0.7 eV too high on average, and Al₂O₃'s and HfO₂'s on silicon 0.9 to 2.3 eV too high. Nine of the alloy channels weren't compared, SiGe among them. The channel's gap, which the barrier for electrons subtracts, is unchecked, as are the density, the permittivity and the bonds.", "properties": {}}, "caveats": ["The potential feels no long-range field, and it sets where the ions near the interface end up, and so the interface's dipole. Melting eight pairs again in r²SCAN moved their mean barriers by up to 0.7 eV, and the standard errors leave that out.", "A stack has a gap if r²SCAN gives it over 0.3 eV at its one k-point. The others are averaged in, and the mean is unsound if they are the majority.", "By our own rule, a cell is partly crystallised if its cations' strongest Bragg peak is over half a perfect crystal's. Glassy ones have 0.15 to 0.4 of it, and some lie between.", "The hybrid's gaps of these glasses can miss those of real films by about 2 eV either way. Silica's is 9.9 eV against a measured 8.9 (Afanas'ev and Stesmans, 2000)."], "against_photoemission": "This very pair wasn't compared. In the check's Hf₂La₂O₇ on Ge, the insulator's conduction edge over the channel's valence edge is 0.71 eV above one group's measured value, and the barrier for holes is 0.65 eV below what follows from that group's gap of the insulator. This design may miss by another amount.", "percent_of_stacks_with_a_gap": 90.0, "channel_gap_ev": 0.618, "values": {"electron_barrier_ev": 2.825, "hole_barrier_ev": 2.063, "insulator_gap_ev": 5.506, "density_g_cm3": 5.406, "optical_permittivity": 3.782}, "standard_errors_of_sampling": {"electron_barrier_ev": 0.118, "hole_barrier_ev": 0.109, "insulator_gap_ev": 0.126, "density_g_cm3": 0.049, "optical_permittivity": 0.034}, "standard_deviation_between_stacks_ev": 0.267, "with_the_glass_edges_from": {"r2scan": {"electron_barrier_ev": 2.275, "hole_barrier_ev": 1.157}, "hse06": {"electron_barrier_ev": 2.61, "hole_barrier_ev": 1.867}, "dielectric_dependent_pbe0_at_rest": {"electron_barrier_ev": 3.013, "hole_barrier_ev": 2.325}}, "partly_crystallised_but_counted_with_the_rest": {"stacks": "0 of 10", "cells_of_the_glass": "0 of 6"}, "definitions": "The barrier for holes is the channel's valence edge less the insulator's, and that for electrons is the insulator's conduction edge less the channel's. By our own rule, the glass's valence edge passes over one filled level for every 20 anions, which in oxides usually puts it 0.2 to 0.7 eV under the highest, and with nitrogen can put it further. Its conduction edge passes over up to as many empty levels that are spread over fewer than ten atoms.", "run_times": ["r²SCAN and HSE06 on the channel's crystal in our DFT code (8 atoms): 44 s on 16 vCPUs (Intel Xeon).", "melt, quench and vibrations of the glass with PET-MAD, 6 runs (100 atoms): 1,392 to 1,941 s each on 4 vCPUs (AMD EPYC).", "r²SCAN relaxation of the glass in our DFT code, 6 runs (100 atoms): 110 to 1,092 s each on 16 vCPUs (AMD EPYC, Intel Xeon).", "levels of the glass in our DFT code, once with HSE06 and twice with dielectric-dependent PBE0, 6 runs (100 atoms): 223 to 820 s each on 16 vCPUs (AMD EPYC, Intel Xeon).", "melt and quench of the insulator on the channel with PET-MAD, 10 runs (229 atoms): 606 to 1,008 s each on 16 vCPUs (AMD EPYC, Intel Xeon).", "r²SCAN relaxation of the stack in our DFT code, 10 runs (229 atoms): 385 to 1,187 s each on 16 vCPUs (Intel Xeon)."]}